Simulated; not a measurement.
{"formula": "La3NiPt2In3", "space_group": "P-62m", "property": "phonon-limited electrical resistivity", "method": {"name": "Harmonic phonons and their coupling to the electrons by linear response in r²SCAN, without spin–orbit coupling, and then the Boltzmann equation, whose result our own script scales to the converged plasma energy", "program": "dft", "known_error": "In our tests it gave 0.35 to 1.6 times the measured resistivities of 37 compounds, and typically 0.85 times."}, "notes": ["Ni and Pt are ordered here on sites with like surroundings, over which a real sample may mix them at random. The resistivity is the ordered model's. Scattering by disorder is left out, and can far outweigh the phonons', so the disordered alloy's may be many times higher.", "The mesh of phonons stands for a supercell 12 Å wide. The electrons' smearing of 0.4 eV, with which the phonons were calculated, can hide a weak charge-density wave. For the sums over the Fermi surface, the phonons and their coupling were interpolated onto a much denser mesh.", "The resistivity that is given without an axis is the inverse of the conductivity's mean over directions, the mean free path is a mean too, and the plasma energy a root mean square.", "In our tests on 20 superconductors, λ in r²SCAN was typically 1.5 times the value inferred from experiment."], "caution": "Some of these results are doubtful; see the notes after them.", "values": {"resistivity_300K_microohm_cm": 78, "resistivity_by_axis_300K_microohm_cm": {"a": 110, "c": 52}, "resistivity_rise_300K_percent_per_K": 0.34, "resistivity_77K_microohm_cm": 16, "resistivity_of_8nm_wire_along_best_of_three_axes_300K_microohm_cm": 59, "current_weighted_mean_free_path_300K_nm": 2.9, "drude_lifetime_300K_fs": 5.8, "electronic_thermal_conductivity_by_wiedemann_franz_300K_W_per_m_K": 9.4, "plasma_energy_eV": 3.3, "plasma_energy_by_axis_eV": {"a": 2.8, "c": 4.0}, "root_mean_square_fermi_speed_1e6_m_per_s": 0.3, "states_of_both_spins_at_fermi_level_per_eV_per_atom": 1.09, "electron_phonon_coupling_lambda": 0.84, "transport_electron_phonon_coupling": 0.86, "phonon_energy_below_which_half_of_the_transport_coupling_lies_meV": 10, "phonon_energy_below_which_half_of_the_resistivity_at_77K_lies_meV": 9.6}, "structure": {"cell": {"a": 7.768, "c": 4.046}, "sites": [["La", "3f", 0.4159, 0, 0], ["Ni", "1a", 0, 0, 0], ["Pt", "2d", "1/3", "2/3", 0.5], ["In", "3g", 0.7642, 0, 0.5]], "relaxed_in": "r²SCAN", "starting_structure": "a guess, made by putting other elements into another crystal's structure, and relaxing or resizing it with learned potentials"}, "ground_state": {"method": "r²SCAN", "program": "dft", "energy_above_hull_meV_per_atom": 0, "magnetic_order": "none"}, "notes_on_the_results": {"notes": ["The density of states is averaged over much less than 0.1 eV, and a mean over that range differs from it.", "In μΩ cm, the resistivity is 1207 times the transport coupling, λ_tr, over the square of the plasma energy in eV, times 0.98 for how fully 300 K excites the phonons, and times 0.82 for the rest: the current favours the states that scatter least, and the bands change within kT of the Fermi level. The rise with temperature and the value at 77 K are by Ziman's formula, which at 77 K lay 10 to 80% above the full Boltzmann equation in our tests.", "The mean free path is so short that a real crystal's resistivity would begin to saturate, below the value given. The wire is a square one along c, the best of three directions at right angles, whose walls scatter every electron diffusely. Wires in other directions may differ: in our two tests on cubic metals, they gave up to 7% more in NiAl, and about twice as much in ReO₃.", "The mean free path isn't scaled to the converged plasma energy, and its convergence with the mesh for the Fermi surface wasn't checked. With an eighth of the points on the mesh for the Fermi surface, the resistivity comes out within 1%, and the wire's differs by under 1%. The density of states on the mesh for the Fermi surface is 6% above the converged one, so λ is probably about as much too high. The figure that is given for the states at the Fermi level is the converged one, and not the mesh's. There were 2 runs, in which the phonons' mesh, the k-points and the Fermi surface's mesh stood for supercells of the following widths. At 12, 36 and 97 Å, the Fermi surface wasn't well resolved, and λ was 0.84. The run at 12, 36 and 146 Å gave this result. The phonons' own mesh wasn't refined. At q = (0, 0, 0.5) and q = (0.5, 0, 0.5) in the reciprocal axes of the cell that is given, where a distortion would double the primitive cell, the phonons are merely interpolated, so an instability there could be missed.", "The Fermi level lies on a narrow peak, where the density of states is 60% above its mean over about 0.2 eV either way. The smeared phonons don't feel that peak, and scattering would wash it out, so λ may be too high. Spin fluctuations are left out, and if they are strong here they would add to the resistivity. Spin–orbit coupling is left out, which may matter with Pt."]}, "run_times": {"this_property": ["r²SCAN single point, 2 runs (9 atoms): 13 s (54 k-points) and 41 s (588 k-points) on 4 vCPUs (Intel Xeon).", "r²SCAN relaxation (9 atoms, 225 k-points, 6 steps): 53 s on 4 vCPUs (Intel Xeon).", "r²SCAN relaxation (9 atoms, 588 k-points, 4 steps): 18 s on 16 vCPUs (Intel Xeon).", "r²SCAN DFPT electron–phonon coupling with its ground state, Boltzmann resistivity and Eliashberg equations, 2 runs (9 atoms, 324 k-points, 12-point q-mesh): 15 min (6,144-point fine k- and q-mesh) and 19 min (20,736-point fine k- and q-mesh) on 60 vCPUs (Intel Xeon).", "Together these used 34 vCPU-hours."]}}